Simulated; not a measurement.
{"formula": "K2TlNp2O7", "space_group": "Cc", "property": "relaxed structure and formation energy", "method": {"name": "r²SCAN", "program": "dft", "known_error": "On compounds of Pa to Cm in our tests, with or without rVV10, it missed over 50 measured formation enthalpies by 0.07 to 0.08 eV per atom and 147 volumes by 2.2% on average."}, "notes": ["A learned potential took the relaxation's first steps, and DFT finished it. No distortion of lower symmetry was looked for, except any that an order of spins or orbitals brings, so the crystal may be unstable against one.", "In our tests the cohesive energies of Th to Cm missed by up to 1 eV per atom.", "Without spin–orbit coupling, which lowers free atoms of Tl, Pb, Bi and Po, the cohesive energy is too high.", "A label such as K1 counts that element's sites, in the structure's order.", "The formation energy is relative to bcc K, hcp Tl, α-Np and O₂ molecules.", "A partly filled 5f shell has several states in r²SCAN, and a calculation can end in one that is up to 0.1 eV per atom above the lowest, with another gap and another ranking of the magnetic orders. An order of the 5f electrons can distort a crystal far more here than it really does: in our tests it strained a cubic one by 3.5%.", "The moments on neptunium are the spins alone, without the orbital moment, which opposes the spin and is usually as large or larger. The real moments on neptunium, and their order, may be quite different, or they may vanish.", "Neptunium has no stable isotope, so this crystal is radioactive.", "r²SCAN can choose the wrong magnetic order, or give one to a crystal that really has none."], "values": {"formation_energy_eV_per_atom": -2.634, "cohesive_energy_eV_per_atom": 5.33, "band_gap_eV": 0.98, "gap_is_direct": false, "least_direct_gap_eV": 1.18, "density_g_per_cm3": 7.08, "volume_Å3_per_atom": 16.98, "magnetic_order": "antiferromagnetic", "kind_of_order_is_decided_in_this_method": true, "net_moment_μB_per_formula_unit": 0.0, "dimensions_of_bonding": 3, "is_polar": false, "nearest_neighbours_Å": {"Np–O": 1.91, "K–O": 2.65, "Tl–O": 3.04}, "neighbours": {"K1 and K2": "9 O at 2.65 to 3.08 Å", "Tl": "12 O at 3.04 to 3.07 Å [TlO₁₂ cuboctahedron]", "Np1": "6 O at 1.95 to 2.28 Å [NpO₆ octahedron, uneven bonds]", "Np2": "6 O at 1.91 to 2.26 Å [NpO₆ octahedron, uneven bonds]", "O1": "1 Np at 1.95 Å and 5 K (1 at 2.65, 2 at 3.05 and 2 at 3.07 Å)", "O2": "1 Np at 1.91 Å and 5 K at 2.73 to 3.08 Å", "O3, O4, O5 and O6": "2 Np at 2.06 to 2.26 Å (179 to 180° apart), 2 K at 2.93 to 2.94 Å and 2 Tl at 3.04 to 3.06 Å", "O7": "2 Np at 2.02 and 2.28 Å (179° apart) and 4 Tl (1 at 3.04, 1 at 3.05 and 2 at 3.07 Å)"}, "shortest_distances_of_other_pairs_Å": {"K–Np": 3.63, "Tl–Np": 3.72}}, "structure": {"cell": {"a": 6.111, "b": 21.807, "c": 6.115, "beta": 90.02}, "sites": [["K", "4a", 0, 0.0604, 0], ["K", "4a", 0.001, 0.4398, 0.9991], ["Tl", "4a", 0, 0.2501, 0.9993], ["Np", "4a", 0.0005, 0.1504, 0.4996], ["Np", "4a", 0.0004, 0.3474, 0.4996], ["O", "4a", 0.0026, 0.0609, 0.5012], ["O", "4a", 0.0037, 0.4348, 0.5024], ["O", "4a", 0.2394, 0.1512, 0.2611], ["O", "4a", 0.2411, 0.1515, 0.7397], ["O", "4a", 0.2603, 0.3492, 0.76], ["O", "4a", 0.2614, 0.3489, 0.2379], ["O", "4a", 0.4976, 0.2452, 0.9972]], "relaxed_in": "r²SCAN", "before_relaxation": {"source": "a calculated one from the Alexandria database", "space_group": "I4/mmm", "cell": {"a": 4.324, "c": 22.091}, "sites": [["K", "4e", 0, 0, 0.1905], ["Tl", "2a", 0, 0, 0], ["Np", "4e", 0, 0, 0.4024], ["O", "2b", 0, 0, 0.5], ["O", "4e", 0, 0, 0.3141], ["O", "8g", 0, 0.5, 0.0985]]}}, "notes_on_the_results": {"notes": ["The crystal's structure is within 0.1 Å of space group Cmcm.", "The crystal's relaxation began in space group I4/mmm with 12 atoms in the primitive cell, and didn't keep that symmetry.", "Through its 12 O, Tl shares faces with 4 Tl and 8 Np, and corners with 4 Tl. Through its 6 O, each Np shares faces with 4 Tl, and corners with 5 Np (Np–O–Np 179 to 180°). That count leaves out K.", "No energy above the hull was calculated in this method.", "The band gap is indirect, from the zone-boundary point k = (0.5, 0.5, −0.5) to Γ. The least direct gap lies at the zone-boundary point k = (0.5, 0.5, −0.5). r²SCAN puts the filled 5f levels of neptunium too high and the empty ones too low, so the real gap may be much wider than r²SCAN's, as it was by 1.5 to 2 eV in our tests of three dioxides. The calculation leaves out spin–orbit coupling, which may narrow or close its gap. In our tests on 202 insulators with thallium, it took 0.15 eV off the gap in the median, and up to 1.0. Here k is in the reciprocal axes of the conventional cell.", "The f electrons can settle in several states here, and a plain start needn't reach the lowest. So after a first relaxation and search of the magnetic orders, the DFT code searched for it, on coarse settings and with no symmetry imposed. The r²SCAN structure and order were then found again, starting from that search's orbitals. A lower state may still exist, as in a larger cell. Each search of the orbitals was also tried with a negligible U, of 10⁻⁶ eV, which can change where it ends. The crystal isn't compared with competing phases, since their orbitals weren't searched in that way. The ground state wasn't run with spin–orbit coupling, since such a run can't be started from chosen orbitals here."]}, "run_times": {"relaxation_and_ground_state": ["The learned potential PET-OMat, first guess at the structure, which DFT may not use (12 atoms): 10 s on 4 vCPUs (AMD EPYC).", "r²SCAN single point, 30 runs: from 22 s (12 atoms, 128 k-points, light settings) to 28 min (48 atoms, 24 k-points, spin-polarised, light settings) on 4 vCPUs (Intel Xeon), summing to 3.7 h.", "r²SCAN single point, 21 runs (spin-polarised): from 21 s (12 atoms, 64 k-points) to 18 min (24 atoms, 96 k-points) on 16 vCPUs (Intel Xeon), summing to 49 min.", "r²SCAN single point (24 atoms, 48 k-points, spin-polarised): 9.7 min on 8 vCPUs (Intel Xeon).", "r²SCAN relaxation, 11 runs (spin-polarised): from 63 s (12 atoms, 243 k-points, 6 steps) to 29 min (24 atoms, 96 k-points, 4 steps) on 16 vCPUs (Intel Xeon), summing to 84 min.", "r²SCAN relaxation (24 atoms, 24 k-points, spin-polarised, 12 steps): 25 min on 4 vCPUs (Intel Xeon).", "r²SCAN search for the lowest filling of the orbitals, 2 runs (24 atoms, 9 k-points, spin-polarised, light settings): 3.1 to 8.5 min each on 8 vCPUs (Intel Xeon).", "r²SCAN search for the lowest filling of the orbitals, 4 runs (24 atoms, 9 k-points, spin-polarised, light settings): 2.3 to 4.5 min each on 4 vCPUs (Intel Xeon), summing to 13 min.", "r²SCAN relaxation, unconverged (24 atoms, 48 k-points, spin-polarised, 30 steps): 76 min on 16 vCPUs (Intel Xeon).", "r²SCAN single point with band energies, 2 runs (24 atoms, 96 k-points, spin-polarised): 13 min (bands at 184 k-points) and 16 min (bands at 46 k-points) on 16 vCPUs (Intel Xeon).", "Together these used 83 vCPU-hours."]}}